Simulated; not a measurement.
{"material": "Pm-3m RuAl(110) on P4/mmm FeNi(100)", "family": "joints between two conductors", "design": {"substrate": "FeNi", "film": "RuAl", "fit": 1}, "method": "One abrupt interface between two stoichiometric slabs in vacuum, at 0 K, with the film strained to the substrate. Indices are on the axes of each space group's standard setting. Each crystal was relaxed beforehand in r²SCAN+rVV10 in VASP. The learned potential PET-MAD ranked its faces and endings, and with D3 chose the arrangement, and but for magnetic metals and some other magnets set the film's thinning and inner displacements and each slab's far face, which DFT holds as they are. r²SCAN+rVV10 in our DFT code (PAW, 480 eV, dipole correction) relaxed up to 6 Å on each side of the interface, and the same atoms of each slab alone, for up to three pairs of endings. The values are those of the pair with the highest work of separation less the cost of its two cuts, which is the potential's less what the bare slabs gain in DFT.", "check_against_measurements": {"summary": "The works were compared with published values for 30 pairs. The 6 pairs of solid elements, whose values rest on estimated surface energies, were 0.27 J/m² off (root mean square), but the 24 of a metal on a carbide, nitride or boride, mostly measured as liquid drops and then raised by 28% (the median by which the solid metals' calculated surface energies exceed their liquids' measured surface tensions), were 1.3 J/m² too high on average, and their differences hardly beat predicting none (1.15 against 1.26 J/m²). The work functions of 41 faces, nearly all of elements, were 0.31 eV off, and 0.11 eV too low on average. Works between other compounds, and the distance, are unchecked. About a fifth of the library was added after this comparison: most of its magnets, ordered alloys and semimetals, every crystal of over 24 atoms, and those with Pr, Nd or a noble gas.", "properties": {"work of separation": {"bar": "missed, with an error in a change of 1.18 J/m², against a bar of 0.45 and 1.44 for predicting no change", "least_change_taken_as_resolved": "1.45 J/m²"}, "contact potential": {"bar": "missed, with an error in a change of 0.41 eV, against a bar of 0.30 and 0.82 for predicting no change", "least_change_taken_as_resolved": "0.45 eV"}}}, "warnings": ["r²SCAN often makes a magnetic metal's moments too large, as it may FeNi's.", "Nothing tests how far the two crystals would react in time, or whether this interface could be grown. Other faces, endings or oxygen contents can give very different values."], "substrate": {"formula": "FeNi", "space_group": "P4/mmm", "lattice_lengths_A": [2.498, 2.498, 3.536], "face": "(100)", "cells_in_the_ending": 1, "outer_planes_before_relaxing": "Ni, Fe at 1.2 Å, Ni at 2.5 Å", "on_the_relaxed_bare_face": "each element's outermost atom lies at a depth of 0.0 Å for Ni and 1.1 Å for Fe", "bare_work_function_eV": 4.47}, "film": {"formula": "RuAl", "space_group": "Pm-3m", "lattice_lengths_A": [2.979, 2.979, 2.979], "face": "(110)", "cells_in_the_ending": 1, "outer_planes_before_relaxing": "RuAl, RuAl at 2.1 Å", "on_the_relaxed_bare_face": "each element's outermost atom lies at a depth of 0.0 Å for Ru and 0.0 Å for Al", "note": "The lattice lengths are the unstrained crystal's, and the bare levels the strained film's.", "bare_work_function_eV": 4.79}, "fit": "2 cells of RuAl(110) on 3 of FeNi(100), with [1-10] along [011], in 26.5 Å² and 54 atoms; the film is strained by +2.8% and +2.7% in the plane and −1.8% along its normal", "values": {"work_of_separation_J_per_m2": 4.62, "shortest_distance_across_A": 2.38, "contact_potential_eV": 0.32}, "standard_errors": {}, "definitions": {"work_of_separation_J_per_m2": "The energy to part the interface into two relaxed slabs, with the film still strained.", "shortest_distance_across_A": "The shortest distance between an atom of the substrate and one of the film.", "contact_potential_eV": "The film's work function less the substrate's, on the bare faces that join."}, "search": ["the learned potential PET-MAD, with D3's dispersion, relaxed 32 placings of 2 pairs of endings, and has a work of separation of 5.00 J/m² for this one", "FeNi ends, before relaxing and in one cell of its face, in Ni, Fe at 1.2 Å, Ni at 2.5 Å", "RuAl ends, before relaxing and in one cell of its face, in RuAl, RuAl at 2.1 Å", "FeNi's (100) is (110) on the fcc-like axes that are often used for it", "the potential has no spin, and was given Cr in place of Fe", "in the search, magnetic FeNi kept its bulk's structure throughout"], "other_endings": ["in the same DFT with FeNi ending in Fe, Ni at 1.2 Å, Fe at 2.5 Å, which ranks 0.29 J/m² behind: contact potential +0.81 eV and work of separation 4.28 J/m², with a bare work function of 3.98 eV for FeNi and Ru–Fe nearest across (its joined cell's furthest atom, of Ru, moved 0.22 Å)"], "bonding": "shortest distance across 2.38 Å (Ru–Ni, the film's atom first); contacts within 1.17 times their covalent radii and 0.7 Å of both atoms' shortest: Ru–Ni 22.6 per nm² at 2.38–2.73 Å, Al–Ni 15.1 per nm² at 2.44–2.49 Å, Ru–Fe 3.8 per nm² at 2.79 Å", "magnetism": ["bulk FeNi is ferromagnetic, with 2.9 µB on Fe and 0.7 µB on Ni and 3.5 µB for each formula unit, which came lowest from 10 collinear starts in VASP's r²SCAN before it was relaxed, by 135 meV for each magnetic atom; longer and non-collinear orders weren't tried, and the real crystal's may differ", "in our DFT code's spheres, which differ from VASP's, its magnetic atoms nearest the interface have 0.6 to 0.8 µB on Ni, against 0.9 µB on Ni at the bare face; inside the slab they have 2.9 to 3.0 µB on Fe and 0.8 µB on Ni", "with spins started as in the bulk, the joined cell has 54.2 µB, and its parts 55.0"], "moments_of_the_structures_atoms_bohr_magnetons": [3.2, 0.79, 2.93, 0.77, 2.95, 0.76, 2.97, 0.78, 2.99, 0.79, 3.2, 0.79, 2.93, 0.77, 2.94, 0.76, 2.97, 0.78, 3.04, 0.79, 3.2, 0.78, 2.93, 0.77, 2.94, 0.76, 2.97, 0.78, 3.04, 0.6, -0.42, 0.02, -0.22, 0.01, -0.07, 0.0, 0.01, -0.0, 0.01, -0.01, 0.3, -0.02, -0.42, 0.02, -0.22, 0.01, -0.08, 0.0, 0.04, -0.0, 0.18, -0.01, 0.57, -0.02], "structure": {"cell_A": [[2.498, 3.536, 0.0], [-4.996, 3.536, 0.0], [0.0, 0.0, 38.4]], "symbols": "Fe Ni Fe Ni Fe Ni Fe Ni Fe Ni Fe Ni Fe Ni Fe Ni Fe Ni Fe Ni Fe Ni Fe Ni Fe Ni Fe Ni Fe Ni Ru Al Ru Al Ru Al Ru Al Ru Al Ru Al Ru Al Ru Al Ru Al Ru Al Ru Al Ru Al", "substrate_atoms": 30, "positions_from_the_learned_potential_A": [[-1.25, 3.54, 7.53], [-2.5, 5.3, 8.78], [-1.25, 3.54, 10.03], [-2.5, 5.3, 11.27], [-1.25, 3.54, 12.52], [-2.5, 5.3, 13.77], [-1.25, 3.54, 15.02], [-2.5, 5.3, 16.27], [-1.25, 3.54, 17.52], [-2.5, 5.3, 18.77], [-3.75, 3.54, 7.53], [0.0, 1.77, 8.78], [-3.75, 3.54, 10.03], [0.0, 1.77, 11.27], [-3.75, 3.54, 12.52], [0.0, 1.77, 13.77], [-3.75, 3.54, 15.02], [0.0, 1.77, 16.27], [-3.75, 3.54, 17.52], [0.0, 1.77, 18.77], [1.25, 3.54, 7.53], [-2.5, 1.77, 8.78], [1.25, 3.54, 10.03], [-2.5, 1.77, 11.27], [1.25, 3.54, 12.52], [-2.5, 1.77, 13.77], [1.25, 3.54, 15.02], [-2.5, 1.77, 16.27], [1.25, 3.54, 17.52], [-2.5, 1.77, 18.77], [-2.49, 1.77, 30.87], [-2.49, 4.42, 30.85], [-1.24, 3.54, 28.82], [-3.74, 2.65, 28.86], [-2.49, 1.77, 26.8], [-2.49, 4.42, 26.78], [-1.24, 3.54, 24.74], [-3.74, 2.65, 24.73], [-2.49, 1.77, 22.65], [-2.42, 4.37, 22.69], [-1.25, 3.53, 20.36], [-3.72, 2.7, 20.64], [-4.99, 3.54, 30.87], [0.0, 2.65, 30.85], [-3.74, 5.3, 28.82], [-1.25, 0.89, 28.86], [-4.99, 3.54, 26.8], [0.01, 2.66, 26.78], [-3.74, 5.31, 24.72], [-1.25, 0.89, 24.73], [-4.99, 3.54, 22.67], [-0.07, 2.7, 22.69], [-3.75, 5.3, 20.79], [1.23, 4.37, 20.64]], "relaxed_positions_A": [[-1.25, 3.54, 7.53], [-2.5, 5.3, 8.78], [-1.25, 3.54, 10.03], [-2.5, 5.3, 11.27], [-1.25, 3.54, 12.52], [-2.5, 5.3, 13.78], [-1.25, 3.54, 15.03], [-2.49, 5.3, 16.27], [-1.25, 3.54, 17.6], [-2.47, 5.27, 18.71], [-3.75, 3.54, 7.53], [0.0, 1.77, 8.78], [-3.75, 3.54, 10.03], [0.0, 1.77, 11.27], [-3.75, 3.54, 12.52], [0.0, 1.77, 13.78], [-3.74, 3.54, 15.03], [-0.0, 1.77, 16.27], [-3.76, 3.53, 17.6], [-0.02, 1.81, 18.71], [1.25, 3.54, 7.53], [-2.5, 1.77, 8.78], [1.25, 3.54, 10.03], [-2.5, 1.77, 11.27], [1.25, 3.54, 12.52], [-2.5, 1.77, 13.78], [1.25, 3.54, 15.03], [-2.5, 1.77, 16.28], [1.26, 3.54, 17.6], [-2.5, 1.77, 18.73], [-2.5, 1.76, 30.87], [-2.5, 4.42, 30.85], [-1.25, 3.53, 28.82], [-3.75, 2.65, 28.86], [-2.49, 1.77, 26.8], [-2.5, 4.42, 26.78], [-1.25, 3.54, 24.74], [-3.74, 2.65, 24.72], [-2.5, 1.77, 22.65], [-2.43, 4.38, 22.68], [-1.25, 3.54, 20.39], [-3.72, 2.69, 20.64], [-4.99, 3.53, 30.87], [0.0, 2.65, 30.85], [-3.75, 5.3, 28.82], [-1.25, 0.88, 28.86], [-4.99, 3.54, 26.8], [0.0, 2.65, 26.78], [-3.74, 5.3, 24.71], [-1.25, 0.89, 24.72], [-4.99, 3.54, 22.64], [-0.07, 2.7, 22.68], [-3.74, 5.3, 20.73], [1.22, 4.38, 20.64]], "largest_force_eV_per_A": 0.009}, "run_times": ["structure search with the learned potential PET-MAD and D3 (54 atoms): 75 s on 16 vCPUs (AMD EPYC).", "r²SCAN+rVV10 relaxation of a slab in our DFT code (54 atoms): 1,235 s on 16 vCPUs (AMD EPYC).", "r²SCAN+rVV10 single point of a slab in our DFT code, 5 runs (24 to 54 atoms): 24 to 441 s each on 16 vCPUs (AMD EPYC, Intel Xeon).", "r²SCAN+rVV10 relaxation of a slab in our DFT code, 4 runs (24 to 54 atoms): 26 to 580 s each on 16 vCPUs (AMD EPYC)."]}